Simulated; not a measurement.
{"formula": "K3Na2NpO6", "space_group": "C2/m", "property": "effective masses", "method": {"name": "r²SCAN without spin–orbit coupling or phonons, as the bare bands' conductivity masses, averaged over each edge's carriers at 300 K", "program": "The DFT code and BoltzTraP2 26.3.1"}, "notes": ["A carrier's mass is the harmonic mean over directions.", "The distance to the next band is the least at one k-point, among the states within 0.1 eV of the edge.", "Values are capped at 50 mₑ. A heavier mass is only rough, and the interpolation's noise can make it far too light.", "In reality an actinide's 5f bands are much changed by spin–orbit coupling and by correlation, which are left out, so the figures for any edge that is made of them are only a rough guide.", "Coordinates of k are in the reciprocal axes of the conventional cell.", "The remaining notes are on the crystal's structure and ground state.", "Where empty 5f levels set the gap, that in r²SCAN can be far narrower than a hybrid functional's, and we haven't tested it against measurement.", "With spin–orbit coupling a gap in r²SCAN is usually too narrow, so it needn't be nearer the real one than the gap without."], "caution": "Some of these results are doubtful; see the notes after them.", "values": {"electron_mass_mₑ": "over 50", "electron_masses_by_direction_mₑ": {"at 12° from the normal to the bc plane": "over 50", "at 12° from c": "over 50", "along b": "over 50"}, "electron_density_of_states_mass_mₑ": 45, "effective_density_of_conduction_states_at_300_K_per_cm3": 7.7e+21, "conduction_bottom_at": "zone-boundary point k = (0, 1, 0.5)", "distance_to_the_next_conduction_band_eV": 0.87, "hole_mass_mₑ": 6.3, "hole_masses_by_direction_mₑ": {"at 3° from [101]": 4.5, "along b": 6.2, "at 6° from [10−1]": 11}, "hole_density_of_states_mass_mₑ": 8.3, "effective_density_of_valence_states_at_300_K_per_cm3": 6e+20, "valence_top_at": "zone-boundary point k = (0, 1, 0)", "distance_to_the_next_valence_band_eV": 0.0}, "structure": {"cell": {"a": 5.976, "b": 10.301, "c": 6.331, "beta": 107.89}, "sites": [["K", "2a", 0, 0, 0], ["K", "4g", 0, 0.3199, 0], ["Na", "4h", 0, 0.166, 0.5], ["Np", "2d", 0, 0.5, 0.5], ["O", "4i", 0.2892, 0, 0.697], ["O", "8j", 0.2045, 0.3599, 0.6921]], "relaxed_in": "r²SCAN", "starting_structure": "a calculated one from the Alexandria database"}, "ground_state": {"method": "r²SCAN", "program": "dft", "energy_above_hull_meV_per_atom": 8, "magnetic_order": "none"}, "notes_on_the_results": {"notes": ["Electrons, whose edge lies at the zone-boundary point k = (0, 1, 0.5): 800 mₑ at 12° from the normal to the bc plane, 1000 at 12° from c and 1100 along b, with a harmonic mean of 950. Their density-of-states mass, with all bands and valleys, is 45.4 mₑ. At the edge's own wavevector, the next band lies 0.96 eV higher. Among the states within 0.1 eV of the edge, that vertical distance falls to about 0.87 eV.", "The gap of these bands, 1.56 eV, is well under HSE06's with spin–orbit coupling, 2.91, so their edges may be other states than the real ones, or have other shapes."], "on_the_method": {"known_error": "We have no test on bands as narrow as its electrons' and holes', whose masses depend strongly on the functional, and whose real carriers often hop as small polarons."}}, "run_times": {"this_property": ["r²SCAN single point with band energies, 4 runs (12 atoms, 60 k-points): from 8 s to 20 s (both of those: bands at 320 k-points) on 16 vCPUs, summing to 55 s.", "r²SCAN single point with band energies (12 atoms, 60 k-points, bands at 69 k-points): 27 s on 4 vCPUs (Intel Xeon).", "BoltzTraP2, band interpolation and Boltzmann transport (12 atoms, 7 bands, 409 irreducible k-points): 9 s on 4 vCPUs (Intel Xeon).", "Together these used 17 vCPU-minutes."]}}